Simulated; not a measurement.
{"formula": "SrVSiO5", "space_group": "C2/c", "property": "band gap and magnetic moments under pressure", "method": {"name": "r²SCAN+U (U = 1 eV on V), from cells of slightly less and more volume with the shape and atoms relaxed, at 0 K", "program": "dft", "known_error": "In our tests of r²SCAN on nine mostly stiff crystals without moments, the gap's dE/d ln V was on average 1.0 eV from the measured one and its dE/dP 7 meV per GPa, though a soft crystal's error per GPa can be many times that, and those tests say nothing of a magnet's slopes."}, "notes": ["The remaining notes are on the crystal's structure and ground state.", "r²SCAN+U can choose the wrong magnetic order, or give one to a crystal that really has none.", "A U can give moments to a compound with one d electron that really has none, as it does the metal SrVO₃, and VO₂, whose ions really pair."], "caution": "Some of these results are doubtful; see the notes after them.", "values": {"gap_slope_with_pressure_meV_per_GPa": null, "gap_slope_with_log_volume_eV": null, "least_direct_gap_slope_with_log_volume_eV": null, "log_moment_slope_with_log_volume": 0.4, "hydrostatic_bulk_modulus_GPa": 142}, "structure": {"cell": {"a": 6.655, "b": 8.904, "c": 6.986, "beta": 113.24}, "sites": [["Sr", "4e", 0, 0.3337, 0.25], ["V", "4a", 0, 0, 0], ["Si", "4e", 0, 0.6873, 0.25], ["O", "4e", 0, 0.0552, 0.25], ["O", "8f", 0.0948, 0.2073, 0.6118], ["O", "8f", 0.1893, 0.4249, 0.9057]], "relaxed_in": "r²SCAN+U (U = 1 eV on V)", "starting_structure": "a calculated one from the Alexandria database"}, "ground_state": {"method": "r²SCAN+U", "program": "dft", "energy_above_hull_meV_per_atom": 11, "band_gap_eV": 0.88, "magnetic_order": "antiferromagnetic"}, "notes_on_the_results": {"notes": ["With 2% less and more volume (steps of 0.02 in ln V), and the shape and atoms relaxed, in the same magnetic order, the pressure changes by +2.95 and −2.74 GPa, which is a bulk modulus of 142 GPa. Each 1% of volume changes a by 0.45%, b by 0.25% and c by 0.38%, and the angles too.", "The r²SCAN+U gap changes by −27 meV when squeezed and by +13 meV when stretched. Those make no single slope. The squeezed side alone gives a dE/d ln V of 1.35 eV and the stretched side 0.66, and neither counts as a result.", "The least direct gap changes by −20 meV when squeezed and by +6 meV when stretched. Those make no single slope. The squeezed side alone gives a dE/d ln V of 0.99 eV and the stretched side 0.28, and neither counts as a result.", "The integral of the spin density's size, which is 0.16 μB per atom, changes by −0.77% when squeezed and by +0.84% when stretched, so d ln m/d ln V is 0.40."]}, "run_times": {"this_property": ["r²SCAN+U relaxation in a fixed cell, 7 runs (32 atoms, 120 k-points, spin-polarised): from 64 s (2 steps) to 1.8 min (5 steps) on 16 vCPUs (AMD EPYC), summing to 9.9 min.", "r²SCAN+U single point with band energies, 3 runs (32 atoms, 120 k-points, bands at 34 k-points, spin-polarised): 34 to 52 s each on 16 vCPUs (AMD EPYC), summing to 2.1 min.", "Together these used 3.2 vCPU-hours."]}}